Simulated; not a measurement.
{"formula": "YAg3P2S8", "space_group": "C2/c", "property": "shifts of the vibrations at Γ with pressure", "method": {"name": "harmonic modes at Γ, from force constants by perturbation theory in r²SCAN, in cells with 2% less and more volume, with the shape and atoms relaxed", "program": "The DFT code, with our own scripts for the modes and their slopes", "known_error": "In our tests on 14 insulators without moments, half of 62 measured slopes, all under 10 cm⁻¹ per GPa, were met within 0.4, and nine in ten within 1.1."}, "notes": ["A Grüneisen parameter is −d ln ν/d ln V, and a slope is that times the frequency over the bulk modulus, both at zero pressure and 0 K.", "Under 50 cm⁻¹ neither a Grüneisen parameter nor a slope counts as a value, since a small error in the forces can change them much.", "In our tests, two codes' Grüneisen parameters differed by up to 0.15 for lines above 170 cm⁻¹, and mostly by up to 0.4 for those from 90 to 150, and none under 90 was compared. For a line near 90 cm⁻¹ that pressure softens fast, they were −5.9 and −4.4.", "Polar modes are taken at their transverse frequencies.", "The cell's angles change too, so the axes' changes needn't add up to the volume's.", "The remaining notes are on the crystal's structure and ground state.", "r²SCAN puts Cu's and Ag's filled d levels too high, so such a compound's gap is typically 0.6 to 1.1 eV too narrow, and can close."], "structure": {"cell": {"a": 17.012, "b": 9.281, "c": 9.454, "beta": 123.32}, "sites": [["Ag", "4e", 0, 0.0681, 0.25], ["Ag", "8f", 0.151, 0.1138, 0.7749], ["Y", "4e", 0, 0.4672, 0.25], ["P", "8f", 0.098, 0.2575, 0.0679], ["S", "8f", 0.0419, 0.3224, 0.5803], ["S", "8f", 0.1251, 0.0527, 0.0235], ["S", "8f", 0.1346, 0.2636, 0.3123], ["S", "8f", 0.1684, 0.4057, 0.0195]], "relaxed_in": "r²SCAN", "starting_structure": "a calculated one from the Materials Project"}, "values": {"highest_mode_slope_cm-1_per_GPa": 5.9, "highest_mode_gruneisen_parameter": 0.4, "least_gruneisen_parameter_of_modes_from_50_cm-1": 0.21, "modes": [{"frequency_cm-1": 37, "symmetry": "Bg", "allowed_in": "Raman", "gruneisen_parameter": null, "slope_cm-1_per_GPa": null, "kinetic_energy_and_motion": "Ag 83%"}, {"frequency_cm-1": 41, "symmetry": "Ag", "allowed_in": "Raman", "gruneisen_parameter": null, "slope_cm-1_per_GPa": null, "kinetic_energy_and_motion": "Ag 90%"}, {"frequency_cm-1": 42, "symmetry": "Bu", "allowed_in": "infrared", "gruneisen_parameter": null, "slope_cm-1_per_GPa": null, "kinetic_energy_and_motion": "Ag 83%"}, {"frequency_cm-1": 43, "symmetry": "Au", "allowed_in": "infrared", "gruneisen_parameter": null, "slope_cm-1_per_GPa": null, "kinetic_energy_and_motion": "Ag 76%, S 18%"}, {"frequency_cm-1": 45, "symmetry": "Ag", "allowed_in": "Raman", "gruneisen_parameter": null, "slope_cm-1_per_GPa": null, "kinetic_energy_and_motion": "Ag 89%"}, {"frequency_cm-1": 49, "symmetry": "Bu", "allowed_in": "infrared", "gruneisen_parameter": null, "slope_cm-1_per_GPa": null, "kinetic_energy_and_motion": "Ag 59%, S 28%"}, {"frequency_cm-1": 50, "symmetry": "Bg", "allowed_in": "Raman", "gruneisen_parameter": null, "slope_cm-1_per_GPa": null, "kinetic_energy_and_motion": "Ag 70%, S 25%"}, {"frequency_cm-1": 60, "symmetry": "Bg", "allowed_in": "Raman", "gruneisen_parameter": 2.0, "slope_cm-1_per_GPa": 3.0, "kinetic_energy_and_motion": "Ag 75%, S 17%"}, {"frequency_cm-1": 60, "symmetry": "Bu", "allowed_in": "infrared", "gruneisen_parameter": 1.2, "slope_cm-1_per_GPa": 1.8, "kinetic_energy_and_motion": "Ag 68%, S 23%"}, {"frequency_cm-1": 62, "symmetry": "Au", "allowed_in": "infrared", "gruneisen_parameter": 2.3, "slope_cm-1_per_GPa": 3.7, "kinetic_energy_and_motion": "Ag 82%"}, {"frequency_cm-1": 62, "symmetry": "Ag", "allowed_in": "Raman", "gruneisen_parameter": 3.0, "slope_cm-1_per_GPa": 4.7, "kinetic_energy_and_motion": "Ag 93%"}, {"frequency_cm-1": 67, "symmetry": "Bg", "allowed_in": "Raman", "gruneisen_parameter": 2.1, "slope_cm-1_per_GPa": 3.5, "kinetic_energy_and_motion": "Ag 73%, S 15%"}, {"frequency_cm-1": 72, "symmetry": "Ag", "allowed_in": "Raman", "gruneisen_parameter": 1.8, "slope_cm-1_per_GPa": 3.3, "kinetic_energy_and_motion": "Ag 89%"}, {"frequency_cm-1": 72, "symmetry": "Bu", "allowed_in": "infrared", "gruneisen_parameter": 1.7, "slope_cm-1_per_GPa": 3.2, "kinetic_energy_and_motion": "Ag 76%, S 15%"}, {"frequency_cm-1": 72, "symmetry": "Bg", "allowed_in": "Raman", "gruneisen_parameter": 1.3, "slope_cm-1_per_GPa": 2.3, "kinetic_energy_and_motion": "Ag 79%"}, {"frequency_cm-1": 76, "symmetry": "Au", "allowed_in": "infrared", "gruneisen_parameter": 2.7, "slope_cm-1_per_GPa": 5.3, "kinetic_energy_and_motion": "Ag 95%"}, {"frequency_cm-1": 80, "symmetry": "Bg", "allowed_in": "Raman", "gruneisen_parameter": 2.5, "slope_cm-1_per_GPa": 5.2, "kinetic_energy_and_motion": "S 44%, Y 39%"}, {"frequency_cm-1": 84, "symmetry": "Au", "allowed_in": "infrared", "gruneisen_parameter": 1.4, "slope_cm-1_per_GPa": 2.9, "kinetic_energy_and_motion": "Ag 68%, S 27%"}, {"frequency_cm-1": 90, "symmetry": "Bu", "allowed_in": "infrared", "gruneisen_parameter": 2.3, "slope_cm-1_per_GPa": 5.2, "kinetic_energy_and_motion": "Ag 40%, S 29%, Y 23%"}, {"frequency_cm-1": 100, "symmetry": "Bg", "allowed_in": "Raman", "gruneisen_parameter": 1.9, "slope_cm-1_per_GPa": 4.9, "kinetic_energy_and_motion": "S 47%, Ag 38%; stretches Ag–S"}, {"frequency_cm-1": 104, "symmetry": "Bu", "allowed_in": "infrared", "gruneisen_parameter": 1.6, "slope_cm-1_per_GPa": 4.3, "kinetic_energy_and_motion": "S 52%, Y 24%, Ag 22%"}, {"frequency_cm-1": 104, "symmetry": "Ag", "allowed_in": "Raman", "gruneisen_parameter": 1.0, "slope_cm-1_per_GPa": 2.7, "kinetic_energy_and_motion": "S 43%, Y 43%"}, {"frequency_cm-1": 104, "symmetry": "Ag", "allowed_in": "Raman", "gruneisen_parameter": 0.7, "slope_cm-1_per_GPa": 1.9, "kinetic_energy_and_motion": "S 69%, Y 22%"}, {"frequency_cm-1": 106, "symmetry": "Au", "allowed_in": "infrared", "gruneisen_parameter": 1.2, "slope_cm-1_per_GPa": 3.3, "kinetic_energy_and_motion": "S 72%, P 20%; shifts PS₄ groups"}, {"frequency_cm-1": 108, "symmetry": "Bg", "allowed_in": "Raman", "gruneisen_parameter": 2.3, "slope_cm-1_per_GPa": 6.3, "kinetic_energy_and_motion": "S 52%, Y 28%"}, {"frequency_cm-1": 115, "symmetry": "Au", "allowed_in": "infrared", "gruneisen_parameter": 0.9, "slope_cm-1_per_GPa": 2.5, "kinetic_energy_and_motion": "S 77%; turns PS₄ groups"}, {"frequency_cm-1": 121, "symmetry": "Bu", "allowed_in": "infrared", "gruneisen_parameter": 2.3, "slope_cm-1_per_GPa": 7.0, "kinetic_energy_and_motion": "S 72%; turns PS₄ groups"}, {"frequency_cm-1": 122, "symmetry": "Bg", "allowed_in": "Raman", "gruneisen_parameter": 1.4, "slope_cm-1_per_GPa": 4.2, "kinetic_energy_and_motion": "S 68%, Ag 19%"}, {"frequency_cm-1": 123, "symmetry": "Au", "allowed_in": "infrared", "gruneisen_parameter": 2.2, "slope_cm-1_per_GPa": 7.0, "kinetic_energy_and_motion": "S 71%"}, {"frequency_cm-1": 133, "symmetry": "Bg", "allowed_in": "Raman", "gruneisen_parameter": 1.8, "slope_cm-1_per_GPa": 6.1, "kinetic_energy_and_motion": "S 62%, Ag 17%"}, {"frequency_cm-1": 134, "symmetry": "Ag", "allowed_in": "Raman", "gruneisen_parameter": 1.6, "slope_cm-1_per_GPa": 5.5, "kinetic_energy_and_motion": "S 75%, P 16%; shifts PS₄ groups"}, {"frequency_cm-1": 141, "symmetry": "Bu", "allowed_in": "infrared", "gruneisen_parameter": 1.4, "slope_cm-1_per_GPa": 5.0, "kinetic_energy_and_motion": "S 47%, Y 24%, Ag 17%; stretches Ag–S"}, {"frequency_cm-1": 153, "symmetry": "Ag", "allowed_in": "Raman", "gruneisen_parameter": 1.6, "slope_cm-1_per_GPa": 6.0, "kinetic_energy_and_motion": "S 70%, P 22%; shifts PS₄ groups"}, {"frequency_cm-1": 154, "symmetry": "Bu", "allowed_in": "infrared", "gruneisen_parameter": 1.3, "slope_cm-1_per_GPa": 5.3, "kinetic_energy_and_motion": "S 39%, Y 34%"}, {"frequency_cm-1": 155, "symmetry": "Ag", "allowed_in": "Raman", "gruneisen_parameter": 1.1, "slope_cm-1_per_GPa": 4.2, "kinetic_energy_and_motion": "S 77%, P 20%; shifts PS₄ groups"}, {"frequency_cm-1": 156, "symmetry": "Bg", "allowed_in": "Raman", "gruneisen_parameter": 1.6, "slope_cm-1_per_GPa": 6.5, "kinetic_energy_and_motion": "Y 47%, S 39%"}, {"frequency_cm-1": 159, "symmetry": "Au", "allowed_in": "infrared", "gruneisen_parameter": 1.2, "slope_cm-1_per_GPa": 4.9, "kinetic_energy_and_motion": "S 77%, P 17%; stretches Ag–S"}, {"frequency_cm-1": 170, "symmetry": "Au", "allowed_in": "infrared", "gruneisen_parameter": 1.62, "slope_cm-1_per_GPa": 7.0, "kinetic_energy_and_motion": "S 72%, Y 17%"}, {"frequency_cm-1": 172, "symmetry": "Ag", "allowed_in": "Raman", "gruneisen_parameter": 1.09, "slope_cm-1_per_GPa": 4.8, "kinetic_energy_and_motion": "S 88%; turns PS₄ groups"}, {"frequency_cm-1": 183, "symmetry": "Bu", "allowed_in": "infrared", "gruneisen_parameter": 1.41, "slope_cm-1_per_GPa": 6.6, "kinetic_energy_and_motion": "S 95%; bends PS₄ groups"}, {"frequency_cm-1": 189, "symmetry": "Au", "allowed_in": "infrared", "gruneisen_parameter": 0.91, "slope_cm-1_per_GPa": 4.4, "kinetic_energy_and_motion": "S 85%"}, {"frequency_cm-1": 193, "symmetry": "Bg", "allowed_in": "Raman", "gruneisen_parameter": 0.66, "slope_cm-1_per_GPa": 3.2, "kinetic_energy_and_motion": "S 82%"}, {"frequency_cm-1": 194, "symmetry": "Bu", "allowed_in": "infrared", "gruneisen_parameter": 1.57, "slope_cm-1_per_GPa": 7.8, "kinetic_energy_and_motion": "S 84%; stretches Ag–S"}, {"frequency_cm-1": 198, "symmetry": "Bg", "allowed_in": "Raman", "gruneisen_parameter": 1.71, "slope_cm-1_per_GPa": 8.6, "kinetic_energy_and_motion": "S 83%; stretches Ag–S"}, {"frequency_cm-1": 209, "symmetry": "Ag", "allowed_in": "Raman", "gruneisen_parameter": 1.54, "slope_cm-1_per_GPa": 8.2, "kinetic_energy_and_motion": "S 79%; stretches Ag–S"}, {"frequency_cm-1": 215, "symmetry": "Ag", "allowed_in": "Raman", "gruneisen_parameter": 0.45, "slope_cm-1_per_GPa": 2.5, "kinetic_energy_and_motion": "S 88%; bends PS₄ groups"}, {"frequency_cm-1": 216, "symmetry": "Bu", "allowed_in": "infrared", "gruneisen_parameter": 0.84, "slope_cm-1_per_GPa": 4.6, "kinetic_energy_and_motion": "S 68%, Y 17%; stretches Ag–S"}, {"frequency_cm-1": 218, "symmetry": "Bg", "allowed_in": "Raman", "gruneisen_parameter": 1.0, "slope_cm-1_per_GPa": 5.6, "kinetic_energy_and_motion": "S 74%; stretches Ag–S"}, {"frequency_cm-1": 223, "symmetry": "Au", "allowed_in": "infrared", "gruneisen_parameter": 0.55, "slope_cm-1_per_GPa": 3.1, "kinetic_energy_and_motion": "S 73%, Y 22%"}, {"frequency_cm-1": 257, "symmetry": "Bg", "allowed_in": "Raman", "gruneisen_parameter": 0.44, "slope_cm-1_per_GPa": 2.9, "kinetic_energy_and_motion": "S 86%; bends PS₄ groups"}, {"frequency_cm-1": 257, "symmetry": "Bu", "allowed_in": "infrared", "gruneisen_parameter": 0.6, "slope_cm-1_per_GPa": 3.9, "kinetic_energy_and_motion": "S 88%; bends PS₄ groups"}, {"frequency_cm-1": 260, "symmetry": "Ag", "allowed_in": "Raman", "gruneisen_parameter": 0.94, "slope_cm-1_per_GPa": 6.2, "kinetic_energy_and_motion": "S 93%; bends PS₄ groups"}, {"frequency_cm-1": 264, "symmetry": "Bu", "allowed_in": "infrared", "gruneisen_parameter": 0.79, "slope_cm-1_per_GPa": 5.3, "kinetic_energy_and_motion": "S 91%; bends PS₄ groups"}, {"frequency_cm-1": 264, "symmetry": "Au", "allowed_in": "infrared", "gruneisen_parameter": 0.6, "slope_cm-1_per_GPa": 4.0, "kinetic_energy_and_motion": "S 92%; bends PS₄ groups"}, {"frequency_cm-1": 268, "symmetry": "Au", "allowed_in": "infrared", "gruneisen_parameter": 0.6, "slope_cm-1_per_GPa": 4.1, "kinetic_energy_and_motion": "S 90%; bends PS₄ groups"}, {"frequency_cm-1": 272, "symmetry": "Ag", "allowed_in": "Raman", "gruneisen_parameter": 0.49, "slope_cm-1_per_GPa": 3.4, "kinetic_energy_and_motion": "S 87%; bends PS₄ groups"}, {"frequency_cm-1": 273, "symmetry": "Bg", "allowed_in": "Raman", "gruneisen_parameter": 0.75, "slope_cm-1_per_GPa": 5.2, "kinetic_energy_and_motion": "S 85%; bends PS₄ groups"}, {"frequency_cm-1": 273, "symmetry": "Ag", "allowed_in": "Raman", "gruneisen_parameter": 0.55, "slope_cm-1_per_GPa": 3.8, "kinetic_energy_and_motion": "S 93%; bends PS₄ groups"}, {"frequency_cm-1": 274, "symmetry": "Bg", "allowed_in": "Raman", "gruneisen_parameter": 0.57, "slope_cm-1_per_GPa": 4.0, "kinetic_energy_and_motion": "S 89%; bends PS₄ groups"}, {"frequency_cm-1": 274, "symmetry": "Bu", "allowed_in": "infrared", "gruneisen_parameter": 0.25, "slope_cm-1_per_GPa": 1.8, "kinetic_energy_and_motion": "S 84%; bends PS₄ groups"}, {"frequency_cm-1": 284, "symmetry": "Au", "allowed_in": "infrared", "gruneisen_parameter": 0.3, "slope_cm-1_per_GPa": 2.1, "kinetic_energy_and_motion": "S 94%; bends PS₄ groups"}, {"frequency_cm-1": 304, "symmetry": "Bg", "allowed_in": "Raman", "gruneisen_parameter": 0.56, "slope_cm-1_per_GPa": 4.3, "kinetic_energy_and_motion": "S 89%; bends PS₄ groups"}, {"frequency_cm-1": 308, "symmetry": "Au", "allowed_in": "infrared", "gruneisen_parameter": 0.62, "slope_cm-1_per_GPa": 4.9, "kinetic_energy_and_motion": "S 88%; bends PS₄ groups"}, {"frequency_cm-1": 309, "symmetry": "Bu", "allowed_in": "infrared", "gruneisen_parameter": 0.64, "slope_cm-1_per_GPa": 5.0, "kinetic_energy_and_motion": "S 87%; bends PS₄ groups"}, {"frequency_cm-1": 311, "symmetry": "Ag", "allowed_in": "Raman", "gruneisen_parameter": 0.56, "slope_cm-1_per_GPa": 4.4, "kinetic_energy_and_motion": "S 94%; bends PS₄ groups"}, {"frequency_cm-1": 409, "symmetry": "Au", "allowed_in": "infrared", "gruneisen_parameter": 0.28, "slope_cm-1_per_GPa": 2.9, "kinetic_energy_and_motion": "S 99%; stretches P–S symmetrically"}, {"frequency_cm-1": 411, "symmetry": "Bg", "allowed_in": "Raman", "gruneisen_parameter": 0.31, "slope_cm-1_per_GPa": 3.2, "kinetic_energy_and_motion": "S 99%; stretches P–S symmetrically"}, {"frequency_cm-1": 411, "symmetry": "Bu", "allowed_in": "infrared", "gruneisen_parameter": 0.28, "slope_cm-1_per_GPa": 2.9, "kinetic_energy_and_motion": "S 99%; stretches P–S symmetrically"}, {"frequency_cm-1": 413, "symmetry": "Ag", "allowed_in": "Raman", "gruneisen_parameter": 0.31, "slope_cm-1_per_GPa": 3.3, "kinetic_energy_and_motion": "S 98%; stretches P–S symmetrically"}, {"frequency_cm-1": 522, "symmetry": "Ag", "allowed_in": "Raman", "gruneisen_parameter": 0.27, "slope_cm-1_per_GPa": 3.5, "kinetic_energy_and_motion": "P 61%, S 39%; stretches P–S antisymmetrically"}, {"frequency_cm-1": 524, "symmetry": "Bg", "allowed_in": "Raman", "gruneisen_parameter": 0.3, "slope_cm-1_per_GPa": 4.0, "kinetic_energy_and_motion": "P 63%, S 36%; stretches P–S antisymmetrically"}, {"frequency_cm-1": 524, "symmetry": "Au", "allowed_in": "infrared", "gruneisen_parameter": 0.21, "slope_cm-1_per_GPa": 2.9, "kinetic_energy_and_motion": "P 61%, S 39%; stretches P–S antisymmetrically"}, {"frequency_cm-1": 527, "symmetry": "Bu", "allowed_in": "infrared", "gruneisen_parameter": 0.36, "slope_cm-1_per_GPa": 4.8, "kinetic_energy_and_motion": "P 63%, S 37%; stretches P–S antisymmetrically"}, {"frequency_cm-1": 535, "symmetry": "Ag", "allowed_in": "Raman", "gruneisen_parameter": 0.42, "slope_cm-1_per_GPa": 5.7, "kinetic_energy_and_motion": "P 60%, S 40%; stretches P–S antisymmetrically"}, {"frequency_cm-1": 541, "symmetry": "Bg", "allowed_in": "Raman", "gruneisen_parameter": 0.39, "slope_cm-1_per_GPa": 5.3, "kinetic_energy_and_motion": "P 59%, S 41%; stretches P–S antisymmetrically"}, {"frequency_cm-1": 543, "symmetry": "Bu", "allowed_in": "infrared", "gruneisen_parameter": 0.31, "slope_cm-1_per_GPa": 4.3, "kinetic_energy_and_motion": "P 59%, S 40%; stretches P–S antisymmetrically"}, {"frequency_cm-1": 543, "symmetry": "Au", "allowed_in": "infrared", "gruneisen_parameter": 0.45, "slope_cm-1_per_GPa": 6.2, "kinetic_energy_and_motion": "P 62%, S 38%; stretches P–S antisymmetrically"}, {"frequency_cm-1": 568, "symmetry": "Bu", "allowed_in": "infrared", "gruneisen_parameter": 0.38, "slope_cm-1_per_GPa": 5.5, "kinetic_energy_and_motion": "P 62%, S 37%; stretches P–S antisymmetrically"}, {"frequency_cm-1": 572, "symmetry": "Ag", "allowed_in": "Raman", "gruneisen_parameter": 0.35, "slope_cm-1_per_GPa": 5.1, "kinetic_energy_and_motion": "P 63%, S 37%; stretches P–S antisymmetrically"}, {"frequency_cm-1": 573, "symmetry": "Au", "allowed_in": "infrared", "gruneisen_parameter": 0.33, "slope_cm-1_per_GPa": 4.8, "kinetic_energy_and_motion": "P 61%, S 39%; stretches P–S antisymmetrically"}, {"frequency_cm-1": 575, "symmetry": "Bg", "allowed_in": "Raman", "gruneisen_parameter": 0.4, "slope_cm-1_per_GPa": 5.9, "kinetic_energy_and_motion": "P 62%, S 38%; stretches P–S antisymmetrically"}], "bulk_modulus_GPa": 39, "percent_change_of_axes_for_1_percent_of_volume": {"a": 0.52, "b": 0.3, "c": 0.22}}, "ground_state": {"method": "r²SCAN", "program": "dft", "energy_above_hull_meV_per_atom": 0, "magnetic_order": "none"}, "notes_on_the_results": {"notes": ["A separate calculation of its harmonic spectrum, by frozen waves, found no imaginary mode at its own wavevectors."]}, "run_times": {"this_property": ["r²SCAN relaxation in a fixed cell, 7 runs (28 atoms, 72 k-points): from 36 s (4 steps) to 70 s (6 steps) on 16 vCPUs (AMD EPYC), summing to 5.7 min.", "r²SCAN DFPT Γ-point phonons with their ground state, 3 runs (28 atoms, 3×3×3 k-mesh): 2.0 to 4.9 min each on 16 vCPUs (Intel Xeon), summing to 9.5 min.", "Together these used 4.0 vCPU-hours."]}}